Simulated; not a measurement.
{"formula": "Mo", "space_group": "Im-3m", "property": "core-level binding energy in X-ray photoemission", "of": {"line": "Mo 3d5/2"}, "method": {"name": "HSE06 without the valence electrons' spin–orbit coupling, with a core electron lifted to the Fermi level on one atom in a supercell of 27 atoms, and the valence electrons relaxed (ΔSCF)", "program": "dft", "known_error": "In our tests without moments, this calculation in HSE06 put 15 measured lines of elements past Ti too low by 0.4 to 2.8 eV, so only differences between one element's crystals should be set against measurements."}, "notes": ["The energies are the calculation's own, with no measured line to set their scale. In the supercell, the DFT code's search for a lower state of the electrons was off. Satellites, vibrations and surfaces are left out."], "values": {"binding_energy_from_the_fermi_level_eV": 227.05, "counted_from": "the Fermi level"}, "structure": {"cell": {"a": 3.151}, "sites": [["Mo", "2a", 0, 0, 0]], "relaxed_in": "r²SCAN", "starting_structure": "a measured one from the Crystallography Open Database"}, "ground_state": {"method": "r²SCAN", "program": "dft", "energy_above_hull_meV_per_atom": 0, "magnetic_order": "none"}, "notes_on_the_results": {"notes": ["The same calculation in plain r²SCAN gives 228.48 eV. Part of that difference is the core's own, and alike in all of the element's crystals.", "The energies include +0.07 eV, by which a finer search of the k-points moves their zero in the ground state's own functional."]}, "run_times": {"this_property": ["HSE06 single point (1 atom, 12×12×12 k-mesh): 13 s on 16 vCPUs (AMD EPYC).", "HSE06 ΔSCF core-level binding energy from a ground state and a spin-polarised core-hole run (27 atoms, 4×4×4 k-mesh): 10 min on 16 vCPUs (Intel Xeon).", "r²SCAN single point (1 atom, 12×12×12 k-mesh): 5 s on 4 vCPUs (AMD EPYC).", "r²SCAN ΔSCF core-level binding energy from a ground state and a spin-polarised core-hole run (27 atoms, 4×4×4 k-mesh): 22 s on 16 vCPUs (AMD EPYC).", "Together these used 2.9 vCPU-hours."]}}